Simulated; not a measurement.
{"formula": "Cs3UNp2Se6", "space_group": "C2/m", "property": "magnetic ground state among collinear orders", "method": {"name": "r²SCAN+rVV10", "program": "dft", "known_error": "On compounds of Ce, Yb and the actinides in our tests, it told rightly whether a magnet has a net moment or is an antiferromagnet in 29 of 41, and gave moments to 30 of 43 that have no magnetic order."}, "notes": ["The moments are spins alone, and a site's is that within a sphere whose radius is about 0.4 of its atom's shortest bond.", "A label such as Se1 counts that element's sites, in the structure's order.", "The values with spin–orbit coupling rest on a further run, with no atom moved and the spins started along c. All the others leave it out. A small change in an actinide's spin doesn't show that the coupling matters little.", "A partly filled 5f shell has several states in r²SCAN, and a calculation can end in one that is up to 0.1 eV per atom above the lowest, with another gap and another ranking of the magnetic orders.", "The moments on uranium and neptunium are the spins alone, without the orbital moment, which opposes the spin and is usually as large or larger. The real moments on uranium and neptunium, and their order, may be quite different, or they may vanish.", "r²SCAN puts the filled 5f levels of uranium and neptunium too high and the empty ones too low, so the real gap may be much wider than r²SCAN's.", "With spin–orbit coupling a gap in r²SCAN+rVV10 is usually too narrow, so it needn't be nearer the real one than the gap without."], "caution": "Some of these results are doubtful; see the notes after them.", "values": {"magnetic_order": "ferromagnetic", "kind_of_order_is_decided_in_this_method": false, "net_moment_μB_per_formula_unit": 11.0, "magnetisation_T": 0.31, "site_moments_μB": {"U": 2.67, "Np": 3.77, "Se1": -0.04, "Se2": -0.04}, "with_spin_orbit": {"sizes_of_spin_moments_μB": {"U": 2.53, "Np": 3.61}, "net_spin_moment_μB_per_formula_unit": 10.65}, "without_it_on_the_same_k_points": {"sizes_of_spin_moments_μB": {"U": 2.67, "Np": 3.77}, "net_spin_moment_μB_per_formula_unit": 11.0}, "list_of_orders_from_another_structure_or_filling": [{"order": "spins opposed in half of the Np–U pairs at 4.32 Å, 2/3 of the Np–Np pairs at 4.33 Å and all of the Np–U pairs at 4.35 Å", "energy_meV_per_magnetic_atom": -121}, {"order": "spins opposed in half of the Np–U pairs at 4.32 Å, 1/3 of the Np–Np pairs at 4.33 Å and half of the Np–U pairs at 4.35 Å", "energy_meV_per_magnetic_atom": -120}, {"order": "spins opposed in half of the Np–U pairs at 4.32 Å, 2/3 of the Np–Np pairs at 4.33 Å and none of the Np–U pairs at 4.35 Å", "energy_meV_per_magnetic_atom": -118}, {"order": "spins opposed in all of the Np–U pairs at 4.32 Å, 2/3 of the Np–Np pairs at 4.33 Å and none of the Np–U pairs at 4.35 Å", "energy_meV_per_magnetic_atom": -108}, {"order": "parallel spins", "energy_meV_per_magnetic_atom": 0}, {"order": "Np opposed to U (spins opposed in all of the Np–U pairs at 4.32 Å, none of the Np–Np pairs at 4.33 Å and all of the Np–U pairs at 4.35 Å)", "energy_meV_per_magnetic_atom": 29}]}, "structure": {"cell": {"a": 7.525, "b": 13.04, "c": 8.707, "beta": 106.86}, "sites": [["Cs", "2a", 0, 0, 0], ["Cs", "4g", 0, 0.3331, 0], ["U", "2d", 0, 0.5, 0.5], ["Np", "4h", 0, 0.1665, 0.5], ["Se", "4i", 0.2296, 0, 0.6908], ["Se", "8j", 0.2306, 0.3334, 0.6906]], "relaxed_in": "r²SCAN+rVV10", "starting_structure": "a calculated one from the Alexandria database"}, "ground_state": {"method": "r²SCAN+rVV10", "program": "dft", "energy_above_hull_meV_per_atom": 0}, "notes_on_the_results": {"notes": ["By their coarse meshes of k-points, the list's energies can be several meV off.", "The magnetic order is undecided, since an order that lay near or below parallel spins in rougher runs has no final run on this structure. The values are for the lowest that has one.", "This is the lowest state found from 12 collinear starts. The list's distances and energies, per U or Np atom, are from rougher runs with fewer k-points, on the structure to which parallel spins first relaxed. With the full k-points, the best other state lies 15.8 meV per U or Np atom higher. Relaxing the crystal in its magnetic order failed or led to another order, so its structure is not its own minimum. The list leaves out further states, from −118 up.", "Parallel spins gain 139 meV per U or Np atom by a distortion that changes the crystal's symmetry, to which an opposed order led. Much of that gain may come from another filling of the f orbitals, and not from the atoms' moves.", "Another order, which lay 0.7 meV per U or Np atom above parallel spins in the rougher runs, has no final run on this state's structure. So their lead may be smaller.", "The list is from before parallel spins gained 139 meV per U or Np atom, so its differences hold much of that gain, and aren't couplings of the spins."]}}